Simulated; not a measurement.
{"formula": "Mn2Pd5Au5", "space_group": "C2/m", "property": "orbital make-up of the electronic states", "method": {"name": "r²SCAN, with Löwdin's projections of the states", "program": "our DFT code", "known_error": "In our tests on 61 crystals, our DFT code and VASP agreed within 0.05 eV on a centre and 1 point on a share nine times in ten, but another choice of orbitals often changes a share by 10 to 60% of itself, and typically moves a centre by 0.1 eV, or by 0.3 for an early metal's d and 0.7 for a metal's p."}, "notes": ["Our DFT code projects the states on free atoms' orbitals, made orthogonal by Löwdin's method, and our own script averages over energy, so counts and shares are approximate.", "A shell's centre is the mean energy of the middle 80% of its filled states, over all its element's atoms, and its marks are the means around their 10% and 90% points. Its count includes its share of the bonds, so a formally empty shell has one too.", "Energies are from the Fermi level, and states are counted down to −12 eV. A shell may have gaps between its marks, so its centre is a mean and needn't be a level. Weight in a distant band can pull a mark far out, and the centre too.", "Densities of states are of both spins, and are converged to about 5%, except beside narrow peaks and in dips. Those at the Fermi level are averaged over about 0.1 eV, so beside a steep edge they take in its tail.", "These states are calculated without spin–orbit coupling, which would split Au 5d.", "The remaining notes are on the crystal's structure and ground state.", "r²SCAN can give a metal moments that are too large, or that the real one lacks, and can choose the wrong order."], "caution": "Some of these results are doubtful; see the notes after them.", "structure": {"cell": {"a": 11.926, "b": 3.999, "c": 8.941, "beta": 116.19}, "sites": [["Mn", "4i", 0.084, 0, 0.7462], ["Pd", "2a", 0, 0, 0], ["Pd", "4i", 0.1646, 0, 0.4984], ["Pd", "4i", 0.2559, 0, 0.2526], ["Au", "2d", 0, 0.5, 0.5], ["Au", "4i", 0.3336, 0, 0.9991], ["Au", "4i", 0.4152, 0, 0.7471]], "relaxed_in": "r²SCAN", "starting_structure": "a calculated one from the Alexandria database"}, "values": {"filled_shells": {"Mn 3d": {"electrons_per_atom": 5.4, "centre_eV": -3.29, "lower_mark_eV": -5.3, "upper_mark_eV": -1.6}, "Pd 4d": {"electrons_per_atom": 9.4, "centre_eV": -2.43, "lower_mark_eV": -5.0, "upper_mark_eV": -0.9}, "Au 5d": {"electrons_per_atom": 9.7, "centre_eV": -4.52, "lower_mark_eV": -6.1, "upper_mark_eV": -2.0}}, "states_at_the_fermi_level_per_eV_per_atom": 0.29, "mean_states_per_eV_per_atom_in_ranges_from_the_fermi_level": {"−1.5 to 0 eV": 1.04, "−0.3 to 0 eV": 0.32, "0 to 0.3 eV": 0.3, "0 to 1.5 eV": 0.33}, "shares_at_the_fermi_level_percent": {"Pd 4d": 37, "Au 5d": 10, "Mn 3d": 7, "the rest": 45}, "states_at_the_fermi_level_per_eV_per_atom_of_its_element": {"Mn 3d": 0.13, "Pd 4d": 0.25, "Au 5d": 0.072}}, "ground_state": {"method": "r²SCAN", "program": "our DFT code", "energy_above_hull_meV_per_atom": 10, "magnetic_order": "ferromagnetic"}, "notes_on_the_results": {"notes": ["Within 1.5 eV of the Fermi level the density of states, per eV and atom and averaged over about 0.1 eV, is highest (1.81) at −1.45 eV. Within 1.5 eV of the Fermi level it is lowest (0.28) at +0.75 eV.", "The rest of the states lies in shells that aren't named, such as most elements' outer s, or in no orbital, as between the atoms. At the Fermi level it is so large that the named shells are a poor description. Most metals' empty p shells aren't projected on, so their neighbours' counts and shares take in part of that weight."]}, "run_times": {"this_property": ["Our DFT code, r²SCAN single point with density of states (12 atoms, 10×10×10 k-mesh, 18×18×18 k-mesh for the density of states, spin-polarised): 7.6 min on 16 vCPUs (AMD EPYC)."]}}